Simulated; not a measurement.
{"material": "A free film of tetragonal (P4₂/nmc) HfO2 with (101) faces, 5 layers of cations thick, at its crystal's own lattice, with 1 × (H2O taken up) on each face of the cell", "series": ["A free film of tetragonal (P4₂/nmc) HfO2 with (101) faces, 5 layers of cations thick, at its crystal's own lattice, with both faces ended alike. What changes is the ending.", "A free film of HfO2 with faces that come from the fluorite cube's {111}, 5 layers of cations thick, at its crystal's own lattice, with 1 × (H2O taken up) on each face of the cell. What changes is the phase and its face.", "A free film of a compound in the phase tetragonal (P4₂/nmc) with (101) faces, 5 layers of cations thick, at its crystal's own lattice, with 1 × (H2O taken up) on each face of the cell. What changes is the compound.", "A free film of tetragonal (P4₂/nmc) HfO2 with (101) faces, 5 layers of cations thick, at its crystal's own lattice, with n × (H2O taken up) on each face of the cell. What changes is the number n."], "method": "Plane-wave PAW DFT in VASP 6.6.1, with static nuclei and a 600 eV cutoff, on a neutral periodic film of Hf20O42H4 with 14 Å of vacuum and a dipole correction. It was cut from the crystal's r²SCAN+rVV10 structure (indexed on a cell of 3.565, 3.565 and 5.157 Å at 90.0°, 90.0° and 90.0°), with a face of 7.131 × 7.212 Å at 60.4°. Energies are on a 1×2 k-mesh that is shifted off Γ. Levels are on a 2×2 one with Γ, which can miss a band's edge, and so are HSE06's energies, as differences from r²SCAN+rVV10's. One-shot HSE06 is HSE06's energy and levels on r²SCAN+rVV10's orbitals, without self-consistency. There is no vibrational energy, substrate or electrode. The learned potential PET-MAD, with an electrostatic term of ours, relaxed 453 arrangements of a face on 1 cut of the crystal, with the inside held, and then 45 whole films. It also relaxed 1 start made from the forms that like films take at another thickness or strain, in a smaller cell or in a like compound. With steps from PET-MAD, r²SCAN+rVV10 relaxed 2 structures, and this is the lowest that keeps the phase. The others ended -0.01 eV from it. No larger cell was searched, and no other phase unless this film or a like one fell into it. Every atom was free, with no symmetry. The other functionals' values are single points on that structure and on its crystal's. By our own marks, a film keeps its phase if at most a twentieth of its middle layers' bonds break, as few are new, and as vectors they lie within 0.3 Å of the crystal's on average, and keep 40% of the differences between their lengths. A bond that moves by over 1.2 Å counts as broken.", "known_errors": ["r²SCAN+rVV10's adsorption energies of water, with no vibrations, against 10 heats measured on oxides' powders: 39% off on average (our mark is 25%), and 10 are too large in size; the changes between them are 59% off (mark 50%), and 26 of 33 go the right way. This missed our marks.", "r²SCAN+rVV10's adsorption energies of water and ammonia, with no vibrations, against 6 from thermal desorption off single faces of TiO2 and MgO: 24% off on average (our mark is 25%), and 5 are too large in size; the changes between them are 40% off (mark 50%), and 6 of 6 go the right way. This met our marks.", "r²SCAN+rVV10's surface energies with water, against 7 measured on powders: 62% off on average (our mark is 25%), and 0 are too large in size; the changes between them are 92% off (mark 50%), and 13 of 17 go the right way. This missed our marks.", "The crystals' ionisation energies in HSE06, one-shot or self-consistent, against 9 from photoemission on oxides and GaN: 7% off on average (our mark is 10%), and 3 are too large in size; the changes between them are 71% off (mark 50%), and 24 of 27 go the right way. This missed our marks.", "A search with twice the effort, from another seed, found a lower form, by over 0.02 J/m², in 3 of 34 films with an ending or moved ions that keep their phase. The largest gain was 0.09 J/m², or 8% of their mean surface energy.", "The records give the forms so found, but a film with no such start may have missed as much.", "With hydrogen on the faces, the levels depend on which of several nearly tied arrangements is lowest. In 33 of our first 94 watered films with several forms, those within 0.1 eV of each other differed by over 0.5 eV in the vacuum's step, and by up to 1.9 eV, or 30% of an ionisation energy.", "In PBEsol, Quantum ESPRESSO's energies for each area differ from VASP's by 1.1% on average, in 82 of our bare films.", "On average over the 348 of our bare HfO2 films that had both, one-shot HSE06 differs from self-consistent HSE06 by 0.3% in the energy for each area, +0.05 eV (+0.6%) in the ionisation energy and +0.13 eV (+2.5%) in the gap.", "Another code, our DFT code, with its own PAW files, puts the polar, antipolar and tetragonal crystals' r²SCAN+rVV10 energies over the monoclinic's within 2.1 meV per cation of VASP's, and within 3.5%."], "doubts": ["Some of these results are doubtful; see the notes after them."], "thickness_at_the_crystal's_density_nm": 1.47, "r²SCAN+rVV10_phase": "Of the 64 bonds that its middle has as cut, it has broken 0, and it has made 0 new. As vectors they lie 0.05 Å from the crystal's, and have 96% of the differences between their lengths. The coordination there is 6.8. So it keeps its phase.", "energies": {"about": "The film's energy over that of its crystal and the gases, for the area of its two faces, so it's their mean. The cell takes up 2 H2O, as free molecules at 0 K.", "surface_energy_J_per_m2": {"r²SCAN+rVV10": 0.883, "r²SCAN": 0.679, "PBEsol": 0.624, "LDA": 0.724, "one-shot HSE06": 0.607, "spread_as_percent_of_the_main_value": 31}, "the_compound's_usual_phase": "monoclinic (P2₁/c)", "the_film's_energy_over_that_phase's_crystal_and_the_gases_meV_per_cation": {"r²SCAN+rVV10": 374.1, "r²SCAN": 337.1, "PBEsol": 308.8, "LDA": 316.6, "one-shot HSE06": 324.7}, "its_own_crystal's_part_of_that_meV_per_cation": {"r²SCAN+rVV10": 127.8, "r²SCAN": 147.5, "PBEsol": 134.8, "LDA": 114.6, "one-shot HSE06": 155.5}, "coverage": "2.24 × (H2O taken up) per nm²", "energy_of_the_change_from_the_bare_film_eV": {"for": "each (H2O taken up)", "r²SCAN+rVV10": -1.881, "r²SCAN": -1.775, "PBEsol": -1.725, "LDA": -2.101, "one-shot HSE06": -1.664, "methods_agree_on_the_sign": "yes"}}, "r²SCAN+rVV10_stress": {"about": "The film's stress beyond its crystal's, as the mean of its two faces. It's positive where a face would shrink, and x is along the cell's first axis.", "surface_stress_N_per_m": {"xx": 2.06, "yy": 3.64, "xy": 0.04}}, "levels_eV": {"the_top's_vacuum_over_the_bottom's": {"r²SCAN+rVV10": 0.02, "r²SCAN": 0.02, "PBEsol": 0.02, "LDA": 0.02}, "about_the_edges": "Against the vacuum beside each face. The film's own edges are its last filled and first empty levels, wherever in the film they lie. The crystal's edges are those of the bulk, placed by the mean potential at the middle layers' cations, so they leave out surface states and confinement.", "the_film's_own_edges": {"r²SCAN+rVV10": {"top": {"ionisation_energy": 6.95, "electron_affinity": 2.03}, "bottom": {"ionisation_energy": 6.93, "electron_affinity": 2.01}, "gap": 4.92}, "one-shot HSE06": {"top": {"ionisation_energy": 7.73, "electron_affinity": 1.55}, "bottom": {"ionisation_energy": 7.71, "electron_affinity": 1.53}, "gap": 6.18}}, "the_crystal's_edges": {"r²SCAN+rVV10": {"top": {"ionisation_energy": 7.24, "electron_affinity": 2.06}, "bottom": {"ionisation_energy": 7.22, "electron_affinity": 2.04}, "gap": 5.18}, "one-shot HSE06": {"top": {"ionisation_energy": 7.95, "electron_affinity": 1.6}, "bottom": {"ionisation_energy": 7.93, "electron_affinity": 1.58}, "gap": 6.35}}, "change_in_the_crystal's_ionisation_energy_from_the_bare_film_as_the_faces'_mean": {"r²SCAN+rVV10": -0.45, "one-shot HSE06": -0.44, "methods_agree_on_the_sign": "yes"}}, "r²SCAN+rVV10_structure": {"about": "Coordinations are Hoppe's effective ones, with their weighted bond lengths. An anion's charge is Bader's, with its hydrogens'. A face's anions are those down to 1.2 Å under its outer layer of cations.", "space_group_within_0.05_A": "P1", "its_cut_leaves_two_like_faces": true, "the_crystal": {"coordination": 6.8, "bond_A": 2.143, "bader_charge_e": 2.68, "anions": ["8 O on 4 cations at 2.21 Å, -1.34 e"]}, "layers_of_cations_from_the_top": {"coordination": [5.9, 6.8, 6.8, 6.8, 5.9], "bond_A": [2.118, 2.143, 2.146, 2.144, 2.119], "bader_charge_e": [2.66, 2.68, 2.68, 2.68, 2.66]}, "spacings_between_them_A": [2.916, 2.932, 2.931, 2.918], "their_changes_from_the_crystal's_percent": [-0.6, 0.0, -0.1, -0.5], "each_face's_anions_and_any_foreign_ones_inside": {"top": ["5 O on 3 cations at 2.16 Å, -1.34 e", "2 O on 4 cations at 2.18 Å, -1.32 e", "1 OH on 1 cation at 2.00 Å, -0.65 e", "1 OH on 2 cations at 2.20 Å, -0.70 e"], "bottom": ["4 O on 3 cations at 2.16 Å, -1.33 e", "3 O on 4 cations at 2.20 Å, -1.33 e", "1 OH on 1 cation at 2.00 Å, -0.65 e", "1 OH on 2 cations at 2.20 Å, -0.70 e"]}, "cell_A": [[7.131, 0.0, 0.0], [3.565, 6.269, 0.0], [0.0, 0.0, 31.0]], "fractional_positions": {"H": "0.2983 0.5060 0.7746; 0.9653 0.5937 0.7466; 0.4850 0.0544 0.2537; 0.7308 0.1443 0.2254", "O": "0.2325 0.4506 0.7554; 0.8434 0.6544 0.7262; 0.4548 0.6159 0.7118; 0.9720 0.0638 0.7109; 0.4634 0.0640 0.7075; 0.0981 0.3154 0.6699; 0.6204 0.2687 0.6695; 0.1130 0.7110 0.6644; 0.6519 0.7314 0.6574; 0.2586 0.9497 0.6259; 0.7835 0.9508 0.6202; 0.8040 0.3864 0.6151; 0.3130 0.3908 0.6122; 0.9484 0.6054 0.5762; 0.4425 0.6201 0.5746; 0.4666 0.0490 0.5675; 0.9837 0.0485 0.5664; 0.6114 0.2738 0.5286; 0.1140 0.2771 0.5282; 0.1430 0.7120 0.5193; 0.6494 0.7101 0.5189; 0.2860 0.9340 0.4820; 0.7797 0.9411 0.4805; 0.8107 0.3726 0.4724; 0.3176 0.3730 0.4718; 0.9574 0.5991 0.4340; 0.4426 0.5996 0.4330; 0.9896 0.0297 0.4250; 0.4778 0.0420 0.4250; 0.6289 0.2565 0.3888; 0.1159 0.2636 0.3850; 0.6602 0.6975 0.3803; 0.1348 0.6989 0.3746; 0.3086 0.9172 0.3429; 0.7504 0.9376 0.3362; 0.8135 0.3791 0.3311; 0.3402 0.3332 0.3307; 0.4529 0.5849 0.2928; 0.9628 0.5828 0.2900; 0.9969 0.0328 0.2885; 0.4244 0.9952 0.2746; 0.6098 0.1983 0.2446", "Hf": "0.3132 0.4092 0.6929; 0.2865 0.9225 0.6905; 0.7864 0.9274 0.6867; 0.7787 0.4386 0.6854; 0.1256 0.7470 0.5971; 0.1280 0.2514 0.5956; 0.6278 0.2491 0.5942; 0.6304 0.7484 0.5923; 0.9657 0.0711 0.5006; 0.4617 0.5749 0.5005; 0.4630 0.0775 0.5002; 0.9675 0.5729 0.4996; 0.3051 0.8985 0.4077; 0.8027 0.3980 0.4068; 0.3048 0.3977 0.4043; 0.7978 0.9025 0.4038; 0.1418 0.2119 0.3151; 0.6396 0.7208 0.3140; 0.1349 0.7269 0.3100; 0.6483 0.2383 0.3072"}}, "notes_on_the_results": {"doubts": ["The bare film that its change counts from is only metastable, 0.09 J/m² over one that has left the phase, in r²SCAN+rVV10."]}, "run_times": ["a crystal's r²SCAN+rVV10 relaxation in VASP, with steps from PET-MAD (12 atoms): 264 s on 8 vCPUs (AMD EPYC).", "a search of the faces with the learned potential PET-MAD, 5 runs (60 to 66 atoms): 212 to 649 s each on 16 vCPUs (AMD EPYC).", "a film's r²SCAN+rVV10 relaxation in VASP, with steps from PET-MAD, 5 runs (60 to 66 atoms): 657 to 1,629 s each on 16 vCPUs (AMD EPYC, Intel Xeon).", "relaxations with the learned potential PET-MAD, 3 runs (60 to 66 atoms): 65 to 73 s each on 8 vCPUs (AMD EPYC, Intel Xeon).", "a film's single points in VASP, in r²SCAN+rVV10, r²SCAN, PBEsol and the LDA, with Bader's charges by critic2, 2 runs (60 to 66 atoms): 1,176 to 1,451 s each on 16 vCPUs (AMD EPYC).", "a film's one-shot HSE06 single point in VASP, after one in r²SCAN+rVV10, 2 runs (60 to 66 atoms): 1,180 to 1,657 s each on 16 vCPUs (AMD EPYC).", "a crystal's single points in VASP, in r²SCAN+rVV10, r²SCAN, PBEsol and the LDA, with Bader's charges by critic2, 2 runs (12 atoms): 244 to 288 s each on 8 vCPUs (AMD EPYC).", "a crystal's one-shot HSE06 single point in VASP, after one in r²SCAN+rVV10, 3 runs (12 atoms): 135 to 234 s each on 8 vCPUs (AMD EPYC).", "a crystal's r²SCAN+rVV10 relaxation in VASP, with steps from PET-MAD (12 atoms): 473 s on 16 vCPUs (AMD EPYC).", "a crystal's single points in VASP, in r²SCAN+rVV10, r²SCAN, PBEsol and the LDA, with Bader's charges by critic2 (12 atoms): 176 s on 16 vCPUs (AMD EPYC).", "a molecule's r²SCAN+rVV10 relaxation in VASP, and its single points in the other functionals (3 atoms): 457 s on 16 vCPUs (AMD EPYC)."]}